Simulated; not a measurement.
{"formula": "In2GeSe", "space_group": "I-42d", "property": "point defect", "of": {"defect": "Se vacancy"}, "method": {"name": "DD-RSH-CAM supercell at one k-point, with the atoms held where r²SCAN+rVV10 left them after a search in PBEsol, and corrected for its size", "program": "Our DFT code for the hybrid's energies, with VASP 6.6.1 for the search and the defect's orbitals, our DFT code for the band gap and the permittivities, and pydefect 0.10.1 for the correction", "known_error": "Seven anion vacancies' levels were 0.2 eV from measured ones on average. Those checks against measurement, and any on this hybrid's levels in the notes, took its energies from VASP, and weren't repeated with our DFT code's, which are used here."}, "notes": ["Those differ slightly, which adds to the error of any difference between the runs, and can by itself fail a check."], "caution": "Some of these results are doubtful; see the notes after them.", "structure": {"cell": {"a": 6.122, "c": 12.458}, "sites": [["In", "8d", 0.2283, 0.25, 0.125], ["Ge", "4a", 0, 0, 0], ["Se", "4b", 0, 0, 0.5]], "relaxed_in": "r²SCAN+rVV10", "starting_structure": "a calculated one from the Alexandria database"}, "values": {"host_band_gap_eV": 0.55, "stable_charges": [2, 0], "transition_levels": [{"charges": "+2/0", "above_valence_band_eV": 0.3, "below_conduction_band_eV": 0.25}]}, "ground_state": {"method": "r²SCAN+rVV10", "program": "our DFT code", "energy_above_hull_meV_per_atom": 15, "magnetic_order": "none"}, "notes_on_the_results": {"notes": ["Charges from +2 to −4 were calculated, in a supercell of 48 atoms whose images lie 11.5 Å apart. There, at one mean-value k-point, away from Γ, VASP relaxed 20 defect structures with PBEsol, and then, with r²SCAN+rVV10, the best at each charge that the defect held. A relaxation stops, often at its first step in the second functional, once it is predicted to gain under 4 meV more in the first or 8 meV in the second, and that gain is counted. One that runs out of steps may have up to 50 meV left. The size correction (after Kumagai and Oba) uses a static permittivity of 15.5 to 17.1 by axis, from our DFT code's perturbation theory with r²SCAN. That functional gives this crystal a direct gap of only 0.24 eV, so the permittivity is a rough one, from a coarse k-mesh that avoids the points of high symmetry.", "VASP then ran DD-RSH-CAM on three of the defect's structures and on the perfect cell, with the atoms held. Those are the states that were stable in r²SCAN or might become so, and the hybrid hasn't tested any other charge. The valence-band top is the perfect cell's highest level, moved by r²SCAN's step from its k-point to the true top, and the gap of 0.5 eV is DD-RSH-CAM's by our DFT code. DD-RSH-CAM's share of exact exchange falls from 100% at short range to 7% at long range, which is the inverse of the crystal's electronic permittivity, and is half way between at 0.4 Å. Our DFT code then ran each of VASP's DD-RSH-CAM supercells again, with its own PAW files, starting from VASP's spins, and sought no other spin. The hybrid's energies and forces, the potentials for its size corrections and the perfect cell's levels are all our DFT code's. VASP's runs give only the shapes and heights of the defect's orbitals, which decide whether a state counts, and the atoms' shares of the spin.", "As the Fermi level rises through the gap, the defect's charge goes from +2 to 0. (+2/0) lies 0.30 eV above the valence-band top and 0.25 eV below the conduction-band bottom. It takes more than one electron at once (negative U), and there the charge +1 lies 0.24 eV higher by a hydrogen-like estimate. No negative state was found to be stable in the gap.", "Counting from the valence-band top, the study from r²SCAN+rVV10's energies, in HSE06's gap of 0.5 eV, has (+2/0) at 0.22 eV. That puts (+2/0) 0.27 eV below HSE06's conduction-band bottom.", "At a charge of +2, its 4 nearest In (at first 2.74 Å away) move about 0.4 Å outwards. At a charge of 0, its 4 nearest In (at first 2.74 Å away) move by up to 0.3 Å outwards and 0.7 Å inwards.", "That near the valence-band top, and at so high a charge, (+2/0) may not lie in the gap at all, given the error of the correction for the cell's size.", "The remaining notes are on the crystal's structure and ground state.", "In r²SCAN+rVV10, a gap as narrow as this crystal's is often half the real one, or less."]}, "run_times": {"this_property": ["Our DFT code, r²SCAN DFPT permittivity and Born charges with their ground state (8 atoms, 200 k-points, 10×10×10 k-mesh for the density and further k-points of its own for the field's response): 5.5 min on 4 vCPUs (Intel Xeon Platinum 8488C).", "Our DFT code, RPA@r²SCAN dielectric matrix at one q-point with its ground state (8 atoms, 4 k-points, 974 empty bands, 150 eV screening cutoff): 23 s on 16 vCPUs (AMD EPYC).", "Our DFT code, DD-RSH-CAM single point (8 atoms, 75 k-points): 55 s on 16 vCPUs (AMD EPYC).", "Our DFT code, DD-RSH-CAM's screened stand-in single point with band energies, 2 runs (8 atoms, 75 k-points): 92 s (bands at 1 k-point) and 99 s (bands at 3 k-points) on 16 vCPUs (AMD EPYC).", "Our DFT code, r²SCAN single point, 2 runs (8 atoms): 6 s (36 k-points) and 12 s (200 k-points) on 4 vCPUs (AMD EPYC).", "Our DFT code, r²SCAN single point with band energies, 4 runs (8 atoms): from 7 s (75 k-points, bands at 4 k-points) to 19 s (5×5×5 k-mesh, bands at 70 k-points) on 4 vCPUs, summing to 47 s.", "Our DFT code, HSE06 single point with band energies, 2 runs (8 atoms, 75 k-points): 56 s (bands at 1 k-point) and 68 s (bands at 3 k-points) on 16 vCPUs (AMD EPYC).", "Our DFT code, r²SCAN DFPT permittivity and Born charges with their ground state (8 atoms, 32 k-points): 7.5 min on 4 vCPUs (Intel Xeon 6975P-C).", "Our DFT code, r²SCAN DFPT Γ-point phonons with their ground state (8 atoms, 32 k-points): 12 min on 4 vCPUs (Intel Xeon 6975P-C).", "pydefect, finite-size charge corrections, 28 runs: 2 to 4 s each on 4 vCPUs (AMD EPYC), summing to 67 s.", "Our DFT code, DD-RSH-CAM single point of a supercell, 4 runs (1 k-point): from 3.9 min (47 atoms) to 8.1 min (47 atoms, spin-polarised) on 4 vCPUs (Intel Xeon), summing to 20 min.", "Its runs, timed or not, include those on the perfect crystal, and the semilocal search for the defect's structures."]}}